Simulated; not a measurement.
{"formula": "Sn15Os3O14", "space_group": "Cm", "property": "effective masses", "method": {"name": "r²SCAN without spin–orbit coupling or phonons, as the bare bands' conductivity masses, averaged over each edge's carriers at 300 K", "program": "The DFT code and BoltzTraP2 26.3.1", "known_error": "We have no test on the edges of a gap that may lie between d levels, whose masses depend strongly on the functional."}, "notes": ["A carrier's mass is the harmonic mean over directions.", "The distance to the next band is the least at one k-point, among the states within 0.1 eV of the edge.", "Coordinates of k are in the reciprocal axes of the conventional cell.", "The remaining notes are on the crystal's structure and ground state.", "The gap in r²SCAN is typically 20 to 30% too narrow, by our tests."], "values": {"electron_mass_mₑ": 1.1, "electron_masses_by_direction_mₑ": {"along b": 0.7, "at 8° from the normal to the bc plane": 1.0, "at 8° from c": 3.2}, "electron_density_of_states_mass_mₑ": 1.0, "effective_density_of_conduction_states_at_300_K_per_cm3": 2.6e+19, "conduction_bottom_at": "Γ", "distance_to_the_next_conduction_band_eV": 0.48, "hole_mass_mₑ": 2.9, "hole_masses_by_direction_mₑ": {"at 5° from the normal to the ab plane": 1.8, "along b": 2.3, "at 5° from a": 19}, "hole_density_of_states_mass_mₑ": 4.9, "effective_density_of_valence_states_at_300_K_per_cm3": 2.7e+20, "valence_top_at": "near k = (0, 0.57, 0)", "distance_to_the_next_valence_band_eV": 0.0}, "structure": {"cell": {"a": 12.456, "b": 7.128, "c": 13.013, "beta": 108.46}, "sites": [["Sn", "2a", 0, 0, 0], ["Sn", "2a", 0.0428, 0, 0.7043], ["Sn", "2a", 0.2351, 0, 0.2368], ["Sn", "2a", 0.4595, 0, 0.9481], ["Sn", "2a", 0.5696, 0, 0.7433], ["Sn", "2a", 0.6514, 0, 0.4674], ["Sn", "2a", 0.7065, 0, 0.2067], ["Sn", "4b", 0.225, 0.2402, 0.9637], ["Sn", "4b", 0.3026, 0.2579, 0.6997], ["Sn", "4b", 0.3915, 0.2595, 0.4726], ["Sn", "4b", 0.4657, 0.2371, 0.2146], ["Os", "2a", 0.2539, 0, 0.8194], ["Os", "2a", 0.4403, 0, 0.3577], ["Os", "2a", 0.845, 0, 0.0913], ["O", "2a", 0.1804, 0, 0.0689], ["O", "2a", 0.5144, 0, 0.1155], ["O", "2a", 0.6785, 0, 0.6517], ["O", "2a", 0.7799, 0, 0.3778], ["O", "2a", 0.8994, 0, 0.7551], ["O", "2a", 0.9783, 0, 0.5366], ["O", "4b", 0.0462, 0.2529, 0.9432], ["O", "4b", 0.1416, 0.2325, 0.2395], ["O", "4b", 0.2573, 0.2775, 0.533], ["O", "4b", 0.465, 0.214, 0.6581]], "relaxed_in": "r²SCAN", "starting_structure": "a measured one from the Crystallography Open Database"}, "ground_state": {"method": "r²SCAN", "program": "dft", "energy_above_hull_meV_per_atom": 0, "magnetic_order": "none"}, "run_times": {"this_property": ["r²SCAN single point with band energies, 5 runs (32 atoms, 24 k-points): from 31 s (bands at 32 k-points) to 3.5 min (bands at 320 k-points) on 16 vCPUs (AMD EPYC), summing to 11 min.", "BoltzTraP2, band interpolation and Boltzmann transport (32 atoms, 5 bands, 473 irreducible k-points): 3 s on 4 vCPUs (AMD EPYC).", "Together these used 3.0 vCPU-hours."]}}